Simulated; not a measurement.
{"formula": "Mn3Pd5", "space_group": "Cmmm", "property": "pair of antisites", "of": {"defect": "Mn and Pd on each other's sites", "charge": 0}, "method": {"name": "r²SCAN supercell, relaxed in a fixed cell", "program": "dft", "known_error": "It wasn't checked against measurement; in seven tests a larger cell changed it by up to 0.34 eV, and may change it by more where the two atoms aren't neighbours or leave their sites."}, "notes": ["Two nearby atoms of unlike elements, from among Mn and Pd, were exchanged in a ferrimagnetic supercell of 64 atoms that repeats every 10.9 Å, and all atoms were relaxed in the fixed cell.", "An element's sites are numbered in the order in which the structure lists them.", "The remaining notes are on the crystal's structure and ground state.", "r²SCAN can give a metal moments that are too large, or that the real one lacks, and can choose the wrong order.", "r²SCAN's large moments on Mn made several metals' volumes over 5% too large in our tests."], "structure": {"cell": {"a": 7.447, "b": 7.966, "c": 4.001}, "sites": [["Mn", "2a", 0, 0, 0], ["Mn", "4j", 0, 0.2669, 0.5], ["Pd", "2b", 0.5, 0, 0], ["Pd", "4e", 0.25, 0.25, 0], ["Pd", "4h", 0.2323, 0, 0.5]], "relaxed_in": "r²SCAN", "starting_structure": "a calculated one from the Materials Project"}, "values": {"energy_to_exchange_two_nearby_atoms_eV": 0.32}, "ground_state": {"method": "r²SCAN", "program": "dft", "energy_above_hull_meV_per_atom": 2, "magnetic_order": "ferrimagnetic"}, "notes_on_the_results": {"notes": ["The cheapest pair is Mn1–Pd1 (3.72 Å), whose exchange takes 0.32 eV.", "The mean distance to the atoms that were nearest to each site goes from 2.76 to 2.78 Å with Pd on Mn1's site (4 Mn and 8 Pd) and from 2.76 to 2.75 Å with Mn on Pd1's site (4 Mn and 8 Pd, which end at 2.66 to 2.82 Å).", "The exchanged atoms' moments: Mn −4.1 μB, against −4.2 on its own site. Each is counted in a sphere whose size follows the atom's shortest bond, so part of a change can come from that. It changes the crystal's net moment by −0.23 μB.", "A learned potential (PET-OMat) gave DFT its first guesses, and found no other low minimum by pushing the atoms around this pair, leaving aside any in which it goes back. Also relaxed: Mn1–Pd1 (3.98 Å), 0.07 eV higher; Mn2–Pd1 (2.73 Å), 0.11 eV higher; Mn1–Pd2 (2.73 Å), 0.38 eV higher; Mn1–Pd3 (2.64 Å), 0.44 eV higher; Mn2–Pd3 (2.74 Å), 0.75 eV higher; Mn2–Pd2 (2.74 Å), 0.82 eV higher; Mn2–Pd3 (2.72 Å), 0.87 eV higher. Part of that comparison is only on the relaxation's coarser k-points."]}, "run_times": {"this_property": ["The learned potential PET-OMat, relaxations of a supercell with an antisite pair (64 atoms, 8 defect positions): 42 s on 16 vCPUs (AMD EPYC).", "r²SCAN relaxation in a fixed cell, 11 runs (64 atoms, 16 k-points, spin-polarised): from 92 s to 3.1 min (both of those: 4 steps) on 16 vCPUs (AMD EPYC), summing to 24 min.", "r²SCAN single point, 28 runs (spin-polarised): from 25 s (8 atoms, 1,152 k-points) to 7.4 min (64 atoms, 144 k-points) on 16 vCPUs (AMD EPYC), summing to 58 min.", "r²SCAN single point (8 atoms, 128 k-points, spin-polarised): 12 s on 4 vCPUs (AMD EPYC).", "Together these used 22 vCPU-hours.", "Its runs, timed or not, include those on the perfect crystal."]}}